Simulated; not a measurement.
{"formula": "NaBrO3", "space_group": "P2_13", "property": "phonon spectrum", "method": {"name": "harmonic phonons by finite displacements in r²SCAN", "program": "The DFT code for the forces and phonopy 4.13 for the interpolation, with our own scripts for the force constants and sums", "known_error": "In our tests of r²SCAN on insulators without moments, the highest optical frequency at Γ, without any longitudinal shift, was typically 1.3% from the measured one (91 crystals) and the entropy at 298 K 1.2% (62), with nine in ten within about 6 and 4%, but one soft polar mode was 30% too low."}, "notes": ["The force constants are from frozen waves at 4 distinct wavevectors, on a superlattice that is at least 13 Å across.", "The LO–TO splitting is from Born charges and ε∞ found by perturbation theory with r²SCAN.", "The optical frequencies at Γ are without the shift of the longitudinal modes.", "The sums over the modes are given whether or not the crystal survives to each temperature, and leave out anharmonicity and thermal expansion.", "An instability between the calculated wavevectors could be missed, as could a weak one to a uniform strain.", "The Debye temperature is that of a Debye spectrum with the same mean frequency, and can lie far from the usual one, which rests on the sound waves.", "The dispersion's lines are in the reciprocal axes of the conventional cell, and run from Γ up to the wave that doubles the primitive cell. A point with * is interpolated, which is least sure for the lowest branches, and can make a real mode imaginary. At ζ = 0 the longitudinal modes have their shift for that direction.", "The remaining notes are on the crystal's structure and ground state.", "The gap in r²SCAN is typically 20 to 30% too narrow, by our tests."], "structure": {"cell": {"a": 6.671}, "sites": [["Na", "4a", 0.0774, 0.0774, 0.0774], ["Br", "4a", 0.4039, 0.4039, 0.4039], ["O", "12b", 0.0058, 0.2147, 0.4017]], "relaxed_in": "r²SCAN", "starting_structure": "a measured one from the Crystallography Open Database"}, "values": {"has_imaginary_modes": false, "highest_frequency_cm-1": 844, "optical_frequencies_at_gamma_cm-1": [68, 68, 80, 80, 80, 89, 103, 103, 103, 118, 118, 118, 138, 138, 138, 147, 147, 158, 158, 158, 158, 185, 185, 185, 194, 194, 199, 206, 206, 206, 222, 222, 222, 352, 352, 361, 361, 361, 368, 368, 368, 433, 439, 439, 439, 781, 781, 789, 789, 789, 791, 791, 791, 803, 825, 825, 825], "highest_longitudinal_frequency_at_gamma_cm-1": 844, "frequencies_at_zone_boundary_cm-1": {"X": [50, 50, 53, 53, 76, 76, 94, 94, 95, 95, 103, 103, 112, 112, 134, 134, 138, 138, 145, 145, 146, 146, 164, 164, 188, 188, 194, 194, 198, 198, 208, 208, 214, 214, 221, 221, 356, 356, 358, 358, 369, 369, 371, 371, 436, 436, 447, 447, 778, 778, 785, 785, 793, 793, 804, 804, 823, 823, 834, 834], "M": [64, 64, 68, 68, 84, 84, 87, 87, 101, 101, 107, 107, 115, 115, 125, 125, 131, 131, 131, 131, 147, 147, 168, 168, 194, 194, 197, 197, 201, 201, 206, 206, 216, 216, 218, 218, 357, 357, 357, 357, 370, 370, 372, 372, 436, 436, 445, 445, 774, 774, 781, 781, 793, 793, 806, 806, 824, 824, 834, 834], "R": [74, 74, 74, 74, 87, 87, 87, 87, 111, 111, 111, 111, 120, 120, 120, 120, 125, 125, 125, 125, 149, 149, 149, 149, 191, 191, 191, 191, 208, 208, 208, 208, 225, 225, 225, 225, 355, 355, 355, 355, 373, 373, 373, 373, 439, 439, 439, 439, 772, 772, 772, 772, 799, 799, 799, 799, 831, 831, 831, 831]}, "dispersion_cm-1": {"(ζ, 0, 0)": {"ζ = 0": [0, 0, 0, 68, 68, 80, 80, 84, 89, 103, 103, 104, 118, 118, 118, 138, 138, 141, 147, 147, 158, 158, 158, 171, 185, 185, 193, 194, 194, 199, 206, 206, 211, 222, 222, 230, 352, 352, 361, 361, 368, 368, 368, 372, 433, 439, 439, 454, 781, 781, 789, 789, 790, 791, 791, 803, 825, 825, 825, 844], "ζ = 1/4*": [27, 28, 52, 65, 69, 77, 81, 86, 91, 101, 103, 111, 113, 116, 118, 137, 140, 141, 142, 149, 151, 154, 163, 168, 186, 189, 190, 194, 199, 199, 201, 210, 212, 220, 221, 226, 353, 354, 359, 361, 368, 369, 370, 371, 434, 437, 442, 452, 780, 781, 782, 787, 791, 793, 800, 803, 823, 824, 828, 841], "ζ = 1/2": [50, 50, 53, 53, 76, 76, 94, 94, 95, 95, 103, 103, 112, 112, 134, 134, 138, 138, 145, 145, 146, 146, 164, 164, 188, 188, 194, 194, 198, 198, 208, 208, 214, 214, 221, 221, 356, 356, 358, 358, 369, 369, 371, 371, 436, 436, 447, 447, 778, 778, 785, 785, 793, 793, 804, 804, 823, 823, 834, 834]}, "(ζ, ζ, 0)": {"ζ = 0": [0, 0, 0, 68, 68, 80, 80, 84, 89, 103, 103, 104, 118, 118, 118, 138, 138, 141, 147, 147, 158, 158, 158, 171, 185, 185, 193, 194, 194, 199, 206, 206, 211, 222, 222, 230, 352, 352, 361, 361, 368, 368, 368, 372, 433, 439, 439, 454, 781, 781, 789, 789, 790, 791, 791, 803, 825, 825, 825, 844], "ζ = 1/4*": [39, 41, 66, 67, 71, 80, 84, 88, 92, 101, 104, 105, 111, 114, 120, 132, 134, 139, 140, 145, 151, 154, 164, 171, 189, 190, 194, 196, 198, 199, 202, 210, 212, 215, 220, 225, 354, 354, 359, 360, 368, 370, 370, 372, 435, 437, 443, 450, 779, 780, 782, 785, 790, 793, 802, 805, 822, 825, 829, 841], "ζ = 1/2": [64, 64, 68, 68, 84, 84, 87, 87, 101, 101, 107, 107, 115, 115, 125, 125, 131, 131, 131, 131, 147, 147, 168, 168, 194, 194, 197, 197, 201, 201, 206, 206, 216, 216, 218, 218, 357, 357, 357, 357, 370, 370, 372, 372, 436, 436, 445, 445, 774, 774, 781, 781, 793, 793, 806, 806, 824, 824, 834, 834]}, "(ζ, ζ, ζ)": {"ζ = 0": [0, 0, 0, 68, 68, 80, 80, 84, 89, 103, 103, 104, 118, 118, 118, 138, 138, 141, 147, 147, 158, 158, 158, 171, 185, 185, 193, 194, 194, 199, 206, 206, 211, 222, 222, 230, 352, 352, 361, 361, 368, 368, 368, 372, 433, 439, 439, 454, 781, 781, 789, 789, 790, 791, 791, 803, 825, 825, 825, 844], "ζ = 1/4*": [46, 50, 68, 73, 78, 82, 86, 90, 95, 101, 102, 108, 110, 112, 119, 132, 132, 135, 139, 139, 149, 152, 166, 168, 190, 192, 193, 197, 200, 200, 204, 209, 214, 216, 216, 225, 354, 355, 358, 359, 369, 371, 371, 372, 435, 437, 443, 448, 777, 778, 780, 783, 792, 794, 802, 805, 822, 826, 829, 840], "ζ = 1/2": [74, 74, 74, 74, 87, 87, 87, 87, 111, 111, 111, 111, 120, 120, 120, 120, 125, 125, 125, 125, 149, 149, 149, 149, 191, 191, 191, 191, 208, 208, 208, 208, 225, 225, 225, 225, 355, 355, 355, 355, 373, 373, 373, 373, 439, 439, 439, 439, 772, 772, 772, 772, 799, 799, 799, 799, 831, 831, 831, 831]}}, "density_of_states": {"bin_width_cm-1": 50, "percent_of_modes": [1, 14, 20, 13, 12, 0, 0, 13, 6, 0, 0, 0, 0, 0, 0, 10, 10]}, "mean_frequency_cm-1": 323, "mean_frequency_by_element_cm-1": {"Na": 171, "Br": 261, "O": 394}, "debye_temperature_of_the_mean_frequency_K": 620, "widest_gap_cm-1": 317, "branch_groups": [{"branches": 24, "range_cm-1": [0, 172], "kinetic_energy_percent": {"O": 46, "Br": 31, "Na": 23}}, {"branches": 12, "range_cm-1": [184, 230], "kinetic_energy_percent": {"Na": 54, "O": 38}}, {"branches": 4, "range_cm-1": [352, 361], "kinetic_energy_percent": {"O": 91}}, {"branches": 4, "range_cm-1": [368, 373], "kinetic_energy_percent": {"O": 90}}, {"branches": 4, "range_cm-1": [433, 454], "kinetic_energy_percent": {"O": 79, "Br": 20}}, {"branches": 8, "range_cm-1": [771, 806], "kinetic_energy_percent": {"O": 82, "Br": 18}}, {"branches": 4, "range_cm-1": [822, 844], "kinetic_energy_percent": {"O": 84, "Br": 16}}], "zero_point_energy_meV_per_atom": 60.1, "vibrational_free_energy_meV_per_atom": {"50 K": 60, "100 K": 57, "200 K": 43, "298 K": 21, "600 K": -84, "1000 K": -279}, "vibrational_entropy_J_per_K_mol_atoms": {"50 K": 2.6, "100 K": 8.3, "200 K": 18.0, "298 K": 25.3, "600 K": 40.5, "1000 K": 52.6}, "isochoric_heat_capacity_J_per_K_mol_atoms": {"50 K": 5.3, "100 K": 11.2, "200 K": 16.8, "298 K": 19.7, "600 K": 23.1, "1000 K": 24.2}, "isochoric_specific_heat_at_298_K_J_per_g_K": 0.653, "mean_on_site_force_constant_N_per_m": {"Na": 43, "Br": 659, "O": 218}, "rms_displacement_along_one_axis_at_298_K_Å": {"Na": 0.135, "Br": 0.105, "O": 0.14}, "rms_displacement_along_one_axis_at_0_K_Å": {"Na": 0.07, "Br": 0.043, "O": 0.071}}, "measured": ["Measured: Debye temperature 247 K.", "Measured: Debye temperature 217 K (from elastic constants, BrO3 counted as one unit).", "Measured: standard entropy 128.9 J/(mol K) (298 K)."], "ground_state": {"method": "r²SCAN", "program": "dft", "energy_above_hull_meV_per_atom": 127, "magnetic_order": "none"}, "notes_on_the_results": {"notes": ["The zone's boundary is listed only where a wave doubles the cell. The softest mode there has 50% of its kinetic energy on Br, 35% on O and 14% on Na, and moves the atoms mostly across the wavevector. O moves furthest."]}, "run_times": {"this_property": ["r²SCAN single point, 11 runs (20 atoms, 32 k-points): 11 to 21 s each on 4 vCPUs (AMD EPYC), summing to 3.3 min.", "r²SCAN single point, 35 runs (40 atoms, 16 k-points): 7 to 16 s each on 16 vCPUs (AMD EPYC), summing to 6.3 min.", "r²SCAN DFPT permittivity and Born charges with their ground state (20 atoms, 32 k-points, further k-points of its own for the field's response): 11 s on 16 vCPUs (AMD EPYC).", "phonopy, phonon spectrum and thermal properties from given force constants (20 atoms): 3 s on 4 vCPUs (AMD EPYC).", "phonopy, phonon density of states from given force constants (20 atoms): 2 s on 4 vCPUs (AMD EPYC).", "phonopy, phonon dispersion from given force constants (20 atoms): 1 s on 4 vCPUs (AMD EPYC).", "Together these used 2.0 vCPU-hours."]}}